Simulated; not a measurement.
{"formula": "Rb2UNpN4", "space_group": "P2/m", "property": "magnetic ground state among collinear orders", "method": {"name": "r²SCAN", "program": "dft", "known_error": "On compounds of Ce, Yb and the actinides in our tests, it told rightly whether a magnet has a net moment or is an antiferromagnet in 29 of 41, and gave moments to 30 of 43 that have no magnetic order."}, "notes": ["The moments are spins alone, and a site's is that within a sphere whose radius is about 0.4 of its atom's shortest bond.", "A label such as N1 counts that element's sites, in the structure's order.", "The values with spin–orbit coupling rest on a further run, with no atom moved and the spins started along c. All the others leave it out. A small change in an actinide's spin doesn't show that the coupling matters little.", "The polarisation is averaged over about 0.1 eV.", "A partly filled 5f shell has several states in r²SCAN, and a calculation can end in one that is up to 0.1 eV per atom above the lowest, with another gap and another ranking of the magnetic orders. In our tests, r²SCAN's volumes for metals with moments on uranium, plutonium or americium ran from 6% too small to 15% too large. In our tests against measurement, r²SCAN bound U₂N₃ too strongly, by 0.12 to 0.15 eV per atom, though it had UN's formation energy right.", "The moments on uranium and neptunium are the spins alone, without the orbital moment, which opposes the spin and is usually as large or larger. The real moments on uranium and neptunium, and their order, may be quite different, and in many such metals they vanish.", "r²SCAN can give a metal moments that are too large, or that the real one lacks, and can choose the wrong order."], "caution": "Some of these results are doubtful; see the notes after them.", "values": {"magnetic_order": "ferromagnetic", "kind_of_order_is_decided_in_this_method": false, "net_moment_μB_per_formula_unit": 3.0, "magnetisation_T": 0.24, "site_moments_μB": {"U": 0.55, "Np": 2.29, "N1": -0.07, "N2": -0.14}, "spin_polarisation_at_fermi_level_percent": 100, "whole_band_gap_of_the_insulating_spin_eV": 2.13, "with_spin_orbit": {"sizes_of_spin_moments_μB": {"U": 0.46, "Np": 2.12}, "net_spin_moment_μB_per_formula_unit": 2.77}, "without_it_on_the_same_k_points": {"sizes_of_spin_moments_μB": {"U": 0.53, "Np": 2.31}, "net_spin_moment_μB_per_formula_unit": 3.0}, "list_of_orders": [{"order": "parallel spins", "energy_meV_per_magnetic_atom": 0}, {"order": "spins opposed in none of the Np–U pairs at 3.56 Å, none of the U–U pairs at 6.18 Å and all of the Np–U pairs at 6.97 Å", "energy_meV_per_magnetic_atom": 0.2}, {"order": "spins opposed in 1/4 of the Np–U pairs at 3.56 Å, half of the U–U pairs at 6.18 Å and 1/4 of the Np–U pairs at 6.97 Å", "energy_meV_per_magnetic_atom": 5.4}, {"order": "Np opposed to U (spins opposed in all of the Np–U pairs at 3.56 Å, none of the U–U pairs at 6.18 Å and all of the Np–U pairs at 6.97 Å) (0.3 μB on U)", "energy_meV_per_magnetic_atom": 35}]}, "structure": {"cell": {"a": 6.196, "b": 3.523, "c": 6.986, "beta": 107.45}, "sites": [["Rb", "1a", 0, 0, 0], ["Rb", "1e", 0.5, 0.5, 0], ["U", "1f", 0, 0.5, 0.5], ["Np", "1g", 0.5, 0, 0.5], ["N", "2m", 0.2054, 0, 0.6538], ["N", "2n", 0.2771, 0.5, 0.3508]], "relaxed_in": "r²SCAN", "starting_structure": "a calculated one from the Alexandria database"}, "ground_state": {"method": "r²SCAN", "program": "dft", "energy_above_hull_meV_per_atom": 0}, "notes_on_the_results": {"notes": ["By their coarse meshes of k-points, the list's energies can be several meV off.", "The magnetic order is undecided, since the lowest states are too close to rank with confidence. The values are for one of them.", "This is the lowest state found from 14 collinear starts. The list's distances and energies, per U or Np atom, are from rougher runs with fewer k-points, on the structure relaxed from parallel spins. The list leaves out further states, from +13.9 up.", "It is a half-metal, with its gap in the minority spin. DFT can miss strong correlation in the 5f bands of uranium and neptunium, so the real states at the Fermi level may be quite different."]}}